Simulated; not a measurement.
{"formula": "YSbSe3", "space_group": "P2_1/m", "property": "point defect", "of": {"defect": "Y on Sb's site"}, "method": {"name": "HSE06 supercell at one k-point, with the atoms held where r²SCAN+rVV10 left them after a search in PBEsol, and corrected for its size", "program": "VASP 6.6.1, with our DFT code for the band gap and the permittivities, and pydefect 0.10.1 for the correction"}, "notes": ["Charges from +2 to −2 were calculated, in a supercell of 50 atoms whose images lie 10.9 Å apart. There, at one mean-value k-point, away from Γ, VASP relaxed 17 defect structures with PBEsol, and then, with r²SCAN+rVV10, the best at each charge that the defect held. A relaxation stops, often at its first step in the second functional, once it is predicted to gain under 4 meV more in the first or 8 meV in the second, and that gain is counted. One that runs out of steps may have up to 50 meV left. The size correction (after Kumagai and Oba) uses a static permittivity of 8 to 28 by axis.", "An electron that might trap itself beside it wasn't sought. Only the nearest neighbours are listed, so longer bonds may be left out.", "The remaining notes are on the crystal's structure and ground state.", "Without spin–orbit coupling, a narrow gap in r²SCAN+rVV10 of a compound of Sb, Te, Hg or Tl can be too wide as well as too narrow."], "values": {"host_band_gap_eV": 1.33, "stable_charges": [0], "transition_levels": []}, "structure": {"cell": {"a": 7.237, "b": 4.044, "c": 9.69, "beta": 90.37}, "sites": [["Y", "2e", 0.0745, 0.25, 0.1839], ["Sb", "2e", 0.4128, 0.25, 0.7979], ["Se", "2e", 0.1, 0.25, 0.6569], ["Se", "2e", 0.4211, 0.25, 0.3424], ["Se", "2e", 0.7718, 0.25, 0.9921]], "relaxed_in": "r²SCAN+rVV10", "starting_structure": "a calculated one from the Alexandria database"}, "ground_state": {"method": "r²SCAN+rVV10", "program": "our DFT code", "energy_above_hull_meV_per_atom": 30, "magnetic_order": "none"}, "notes_on_the_results": {"notes": ["VASP then ran HSE06 on one of the defect's structures and on the perfect cell, with the atoms held. Those are the states that were stable in r²SCAN or might become so, and the hybrid hasn't tested any other charge. The valence-band top is the perfect cell's highest level, moved by r²SCAN's step from its k-point to the true top, and the gap of 1.3 eV is HSE06's by our DFT code. These values leave out spin–orbit coupling, which narrows the ground state's gap by 0.05 eV.", "The defect is neutral at every Fermi level, with no level found in the gap. No positive state was found to be stable in the gap. No negative state was found to be stable in the gap.", "Counting from the valence-band top, the study from r²SCAN+rVV10's energies, in the same gap, has no level in the gap.", "At a charge of 0, it has 6 Se at 2.76 to 2.99 Å, where Sb had 6 Se at 2.64 to 3.20 Å."], "on_the_method": {"known_error": "This sort of defect wasn't checked systematically, but donors' levels deeper than 0.1 eV were 0.3 eV from measured ones on average, and anion vacancies' 0.5 eV."}}, "run_times": {"this_property": ["Our DFT code, r²SCAN single point, 2 runs (10 atoms): 13 s (36 k-points) and 20 s (140 k-points) on 4 vCPUs (AMD EPYC).", "Our DFT code, r²SCAN single point with band energies (10 atoms, 36 k-points, bands at 86 k-points): 12 s on 16 vCPUs (AMD EPYC).", "Our DFT code, r²SCAN single point with band energies, 2 runs (10 atoms, 36 k-points): 12 s (bands at 22 k-points) and 22 s (bands at 29 k-points) on 4 vCPUs (AMD EPYC).", "Our DFT code, HSE06 single point with band energies (10 atoms, 72 k-points, bands at 3 k-points): 4.0 min on 16 vCPUs (Intel Xeon).", "Our DFT code, r²SCAN single point with band energies (10 atoms, 72 k-points, bands at 4 k-points): 11 s on 4 vCPUs (Intel Xeon 6975P-C).", "Our DFT code, r²SCAN DFPT Γ-point phonons, permittivity and Born charges with their ground state (10 atoms, 96 k-points, further k-points of its own for the field's response): 68 s on 16 vCPUs (AMD EPYC).", "pydefect, finite-size charge corrections, 15 runs: 2 to 7 s each on 4 vCPUs, summing to 37 s.", "Its runs, timed or not, include those on the perfect crystal, and the semilocal search for the defect's structures."]}}